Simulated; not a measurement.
{"formula": "Co2Ge3Se3", "space_group": "R-3", "property": "elastic stiffness", "method": {"name": "r²SCAN, from the stresses under strains of about 1% with the atoms relaxed, at 0 K", "program": "dft", "known_error": "In our tests of r²SCAN on semiconductors and insulators without moments, the bulk modulus was typically 6% from the measured one (167 crystals), and the shear modulus 4%, mostly too high (57)."}, "notes": ["The constants are the independent ones, in Voigt's notation, with x along a and y in the plane of a and b.", "The first three moduli are a polycrystal's, as Hill's means of Reuss's and Voigt's bounds, and they give the sound speeds and the Debye temperature. The hydrostatic bulk modulus is a single crystal's, in the limit of zero pressure. The minimum conductivity is Cahill's estimate of what vibrations alone would carry in the same solid fully disordered, at high temperature, and isn't the crystal's.", "An elastically stable crystal can still have unstable vibrations."], "structure": {"cell": {"a": 11.719, "c": 14.382}, "sites": [["Co", "6c", 0, 0, 0.2499], ["Co", "18f", 0.0009, 0.5001, 0.2517], ["Ge", "18f", 0.0039, 0.167, 0.8396], ["Ge", "18f", 0.0575, 0.7864, 0.4433], ["Se", "18f", 0.0186, 0.1803, 0.3344], ["Se", "18f", 0.0541, 0.601, 0.6006]], "relaxed_in": "r²SCAN", "starting_structure": "a measured one from the Crystallography Open Database"}, "values": {"bulk_modulus_GPa": 106, "shear_modulus_GPa": 79.6, "young_modulus_GPa": 191, "poisson_ratio": 0.2, "elastically_stable": true, "elastic_constants_GPa": {"C11": 208, "C12": 49.5, "C13": 59.7, "C33": 204, "C44": 85.9, "C14": 10.5, "C15": 0.9}, "density_g_per_cm3": 6.67, "hydrostatic_bulk_modulus_GPa": 106, "bulk_modulus_bounds_GPa": [106, 106], "shear_modulus_bounds_GPa": [78.9, 80.3], "universal_anisotropy_index": 0.09, "bulk_over_shear_modulus": 1.34, "young_moduli_along_x_y_z_GPa": [183, 183, 177], "linear_compressibilities_along_x_y_z_per_TPa": [3.18, 3.18, 3.04], "longitudinal_sound_speed_km_per_s": 5.65, "transverse_sound_speed_km_per_s": 3.45, "mean_sound_speed_km_per_s": 3.81, "debye_temperature_K": 435, "minimum_lattice_thermal_conductivity_W_per_m_K": 1.0}, "measured": ["Measured on CoGe1.5Se1.5 (alloy, cubic): density 6.65 g/cm³ (X-ray density).", "Measured on CoGe1.5Se1.5 (alloy, rhombohedral, R-3): density 6.643 g/cm³ (X-ray density)."], "ground_state": {"method": "r²SCAN", "program": "dft", "energy_above_hull_meV_per_atom": 0, "magnetic_order": "none"}, "notes_on_the_results": {"notes": ["The remaining notes are on the crystal's structure and ground state.", "An atom of Co has a shortest bond of 2.35 Å, against 2.10 in the starting structure.", "The crystal's relaxation began in space group R3 with 32 atoms in the primitive cell, and ended within 0.03 Å of the higher symmetry of space group R-3.", "At its size, the gap in r²SCAN is typically 20 to 40% too narrow, by our tests, and can be under half the real one."]}, "run_times": {"this_property": ["r²SCAN relaxation in a fixed cell for the elastic constants, 4 runs (32 atoms, 108 k-points, 4 steps): 2.2 to 3.3 min each on 16 vCPUs (AMD EPYC), summing to 11 min."]}}